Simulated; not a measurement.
{"formula": "SrScBi2", "space_group": "R-3m", "property": "optical response and colour of a metal", "method": {"name": "r²SCAN+rVV10", "program": "dft", "known_error": "In our tests on 21 metals, its reflectance near 633 nm missed the measured one by 4 percentage points in the median, but by 19 to 28 in copper, TiN and AuAl₂, and in an earlier test by 38 in VN."}, "notes": ["The spectrum is that of independent particles, without local fields or spin–orbit coupling. The free electrons' damping isn't calculated, but taken as 0.1 eV. The transitions between bands are smeared by 0.1 eV, and their lifetimes, which would smooth peaks and dips, are left out.", "A reflectance is a flat surface's at normal incidence, and the colour is that of its mirror reflection in daylight. They and ε are means over polarisations. The film is free-standing and has that mean ε, and the sunlight is AM1.5G. The sphere is far smaller than the wavelength, and a value for a range is a mean over photon energy. The dip is the lowest clear local minimum from 390 to 750 nm, and its place is only rough.", "The lowest plasmon is taken as the first energy at which ε₁ rises through zero with an ε₂ under 2, or under 5 if that zero is sharp. The strongest peak of energy loss can lie far higher. Over 8 eV ε₁ often grazes zero, so the plasmon can be many eV wide, and another zero could have counted. Its energy hasn't been tested against measurement."], "values": {"unscreened_plasma_energy_of_free_electrons_eV": 3.27, "least_unscreened_plasma_energy_over_polarisations_eV": 2.62, "polarisation_of_plasmon_and_onset": "across c", "lowest_plasmon_eV": 13.22, "interband_onset_eV": null, "reflectance_percent": {"450 nm": 33, "550 nm": 35, "633 nm": 37, "650 nm": 37}, "permittivity_at_633_nm": {"ε1": 3.9, "ε2": 10}, "dip_in_reflectance": {"wavelength_nm": 410, "reflectance_percent": 30}, "interband_ε2": {"0.5 eV": 6.1, "0.75 eV": 18, "1 eV": 17, "1.25 eV": 11, "1.5 eV": 11, "2 eV": 10, "3 eV": 7.1, "5 eV": 8.0}, "colour_CIELAB": {"L*": 66, "a*": 2, "b*": 3, "C*": 4}, "sunlight_absorbed_by_an_opaque_piece_percent": 59, "daylight_through_a_10_nm_film_percent": 44, "width_of_hyperbolic_range_eV": 0.0, "absorption_of_a_small_sphere_in_water_um2_per_um3": {"400 to 700 nm": 18, "700 to 1350 nm": 9.6}, "mean_interband_ε2_from_800_to_2500_nm": 14}, "structure": {"cell": {"a": 4.449, "c": 22.616}, "sites": [["Sr", "3a", 0, 0, 0], ["Sc", "3b", 0, 0, 0.5], ["Bi", "6c", 0, 0, 0.2365]], "relaxed_in": "r²SCAN+rVV10", "starting_structure": "a calculated one from the Alexandria database"}, "ground_state": {"method": "r²SCAN+rVV10", "program": "dft", "energy_above_hull_meV_per_atom": 85, "magnetic_order": "none"}, "notes_on_the_results": {"notes": ["The free electrons' plasma energy is 3.27 eV (3.6 across c and 2.6 along c). The plasmon is given for light polarised across c, where the crystal conducts best. That polarisation's ε₁ first rises through zero at 1.28 eV, but with an ε₂ of 9.5 that is too damped to count as a plasmon. The lowest zero that is sharp, or has little loss, is the plasmon at 13.22 eV.", "Up to 8 eV, the mean ε₂ of the transitions between bands has local peaks of 20 at 0.9 eV, 11 at 4.0 eV and 8.1 at 6.2 eV. For light polarised across c, the ε₂ of the transitions between bands is already over 1 at 0.3 eV, the lowest energy that is looked at, so no onset is given. A clear window, in which it stays under 1 just above the plasmon, is looked for only where the plasmon lies under 5 eV.", "At 633 nm, depending on the polarisation, it reflects 38% across c and 36% along c, a contrast of 2 points.", "The absorption of a small sphere of it in water has no strong, clear peak between 0.5 and 5 eV, but rises to 58 μm² per μm³ by 5 eV. The sphere's plasmon needs ε₁ near −3.5 and a small ε₂.", "From 0.53 eV to 1.28 eV, ε₁ is negative for one polarisation and positive for another, and that is the widest of several such stretches. But to count as hyperbolic it has to be larger in size than ε₂ in both, and no such range is 0.05 eV wide. Within that stretch it comes nearest at 0.59 eV, where ε is −9.5 + 16i across c and 6.3 + 12i along c."]}, "run_times": {"this_property": ["r²SCAN+rVV10 single point with independent-particle optics (4 atoms, 500 k-points, 72 bands, k·p interpolation between the k-points): 32 s on 4 vCPUs (AMD EPYC)."]}}